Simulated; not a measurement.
{"molecule": "VO(OMe)3", "what": "The cross section and rate for the ionisation of trimethoxooxovanadium by electrons, with its polarisability, in the gas", "formula": "C3H9O4V", "ligands": {"OMe": "methoxo"}, "about": "Each species is calculated as one molecule in vacuum, in its lowest form found. Molecules are chosen to fill series, and some have never been made.", "series": ["The ions of MO(OMe)3, in the gas", "The ions of V(O)X3, in the gas", "The ions of VO(OMe)ₙ, in the gas"], "method": {"structure": "The lowest form found of the neutral, a singlet, from starts that the learned potential OrbMol-v2 proposed. It was relaxed in ωB97X-D3(BJ), in PySCF.", "cross_section": "The binary-encounter-Bethe (BEB) model of Kim and Rudd (Phys. Rev. A 50, 3954), a formula with no fitted constant, on the binding and kinetic energies of Hartree–Fock orbitals from PySCF 2.15.1. Those are in def2-TZVP. The level with the largest share (98%) of the orbital that ωB97X-D3(BJ)'s ion lacks is moved to ωB97M-V's vertical ionisation energy, as is any that lies above that, and the others keep Hartree–Fock's energies, which are often too deep. The rates depend strongly on those levels, so they're rougher than the peak. It's the total over all the ions that a collision gives, but leaves out excitation followed by autoionisation. Orbitals of like energies are listed together. Atoms beyond Ne have that basis uncontracted, and SBKJC core potentials, after Huo and Kim (Chem. Phys. Lett. 319, 576). Ionisation from those cores is left out.", "on_G₀W₀'s_levels": "The same sum, on ωB97X-D3(BJ)'s orbitals in that basis, with their binding energies from PySCF's G₀W₀ (density-fitted, by analytic continuation), and with no level moved. Each estimates a band of the photoelectron spectrum, without spin–orbit coupling, though beyond about 20 eV a real band often breaks up into satellites. Levels that DFT puts deeper than 40 eV only keep DFT's energies, and are marked so. A level's make-up is Löwdin's, in the free atoms' orbitals.", "dipole_and_polarisability": "ωB97M-V without its VV10 term, in PySCF, with all electrons in x2c-TZVPPall and diffuse functions. The polarisability is the electronic part alone, from the dipole in small static fields."}, "checks_against_measurements": ["On 1 measured peak cross section of a transition metal's compound, BEB on Hartree–Fock's levels is off by 0.30 Å² (2.0%), but that is too few to judge. BEB on G₀W₀'s levels is off by 9.7%.", "The rates, and the cross sections away from the peak, aren't checked.", "On 23 measured first photoelectron bands of transition metals' compounds (mostly closed shells), G₀W₀ is off by a mean of 0.25 eV (2.6%) and at most 0.7 eV, which passes the limit of 5% that was set beforehand. Their deeper levels aren't checked.", "On 16 measured polarisabilities (of hydrides, halides, three metallocenes and OsO4), ωB97M-V is off by a mean of 0.31 Å³ (3.6%), which passes the limit of 6% that was set beforehand, as do its trends. It had no case like this one, so this counts as unchecked."], "doubts": ["Some of these results are doubtful; see the notes after them."], "vertical_ionisation_energy_eV": {"ωB97M-V": 10.0, "PBE0-D3(BJ)": 9.56, "r²SCAN-D4": 9.22, "B2GP-PLYP-D3(BJ)": 10.07}, "Hartree–Fock_orbitals_[binding_eV,kinetic_eV,electrons]": [[11.8, 56.5, 2, "moved to the ionisation energy"], [12.4, 54.0, 4], [12.9, 51.3, 2], [13.5, 49.9, 4], [14.1, 60.8, 4], [15.5, 73.4, 2], [17.0, 35.9, 6], [17.2, 47.5, 6], [17.7, 49.1, 6], [25.0, 44.2, 6], [34.0, 86.2, 2], [36.3, 72.6, 6], [60.9, 75.3, 6], [93.8, 41.8, 2], [307.1, 436.0, 6], [559.8, 794.5, 8]], "BEB_cross_section_Å²": {"12 eV": 0.185, "15 eV": 1.09, "20 eV": 3.94, "30 eV": 9.26, "50 eV": 14.4, "70 eV": 16.1, "100 eV": 16.4, "200 eV": 14.0, "500 eV": 8.68, "1000 eV": 5.38}, "its_peak": {"eV": 91, "Å²": 16.5}, "BEB_rate_coefficient_for_Maxwellian_electrons_m³_per_s": {"kT = 2 eV": {"value": 1.7e-16, "with_the_methods'_highest_and_lowest_ionisation_energies": [1.7e-16, 2.2e-16]}, "kT = 3 eV": {"value": 1.7e-15, "with_the_methods'_highest_and_lowest_ionisation_energies": [1.7e-15, 2e-15]}, "kT = 5 eV": {"value": 1.4e-14, "with_the_methods'_highest_and_lowest_ionisation_energies": [1.4e-14, 1.5e-14]}, "kT = 10 eV": {"value": 9e-14, "with_the_methods'_highest_and_lowest_ionisation_energies": [8.9e-14, 9.3e-14]}}, "on_G₀W₀'s_levels": {"G₀W₀_levels_[binding_eV,kinetic_eV,electrons,make-up]": [[10.2, 60.6, 2, "78% O 2p"], [10.8, 58.6, 4, "72% O 2p"], [11.3, 55.7, 2, "69% O 2p"], [11.9, 56.8, 4, "52% O 2p"], [12.5, 64.6, 4, "66% O 2p"], [13.3, 78.7, 2, "57% O 2p, 22% V 3d"], [15.5, 46.5, 6, "43% O 2p, 30% C 2p"], [15.6, 33.6, 6, "48% C 2p, 24% O 2p"], [15.8, 53.1, 4, "42% O 2p, 29% C 2p"], [15.9, 46.3, 2, "40% O 2p, 33% C 2p"], [22.1, 46.5, 6, "37% C 2s, 31% H 1s"], [28.1, 88.0, 2, "84% O 2s"], [30.4, 72.6, 6, "66% O 2s"], [51.2, 73.8, 6, "96% V 3p", "DFT's"], [78.7, 40.9, 2, "96% V 3s", "DFT's"], [280.9, 435.6, 6, "99% C 1s", "DFT's"], [523.3, 793.8, 8, "100% O 1s", "DFT's"]], "BEB_cross_section_Å²": {"12 eV": 0.389, "15 eV": 1.99, "20 eV": 5.95, "30 eV": 12.0, "50 eV": 17.6, "70 eV": 19.3, "100 eV": 19.5, "200 eV": 16.3, "500 eV": 10.0, "1000 eV": 6.18}, "its_peak": {"eV": 86, "Å²": 19.6}, "BEB_rate_coefficient_for_Maxwellian_electrons_m³_per_s": {"kT = 2 eV": 3e-16, "kT = 3 eV": 2.9e-15, "kT = 5 eV": 2.1e-14, "kT = 10 eV": 1.2e-13}, "agreement": "Its first level, at 10.21 eV, is 2% above ωB97M-V's vertical ionisation energy. Its peak is 19% above that on Hartree–Fock's levels, and its rate at kT = 3 eV is 65% above theirs."}, "in_ωB97M-V": {"dipole_moment_D": 0.75, "mean_polarisability_Å³": 13.9}, "atoms_in_ωB97X-D3(BJ)_Å": "V 0.000 0.000 0.000; O 1.482 0.477 -0.063; C 0.920 -2.146 1.715; O -0.076 -1.428 1.018; H 1.915 -1.694 1.565; H 0.685 -2.149 2.792; H 0.940 -3.188 1.355; C -0.630 2.576 1.168; O -0.970 1.295 0.680; H -1.206 3.341 0.620; H -0.885 2.642 2.238; H 0.447 2.777 1.042; C 0.132 -0.311 -2.877; O -0.528 -0.377 -1.631; H 1.165 0.060 -2.762; H -0.421 0.366 -3.550; H 0.159 -1.315 -3.332", "notes_on_the_results": {"doubts": ["In the reference determinant of B2GP-PLYP-D3(BJ), VO(OMe)3⁺ at the neutral's structure is a mixture of spins (⟨S²⟩ is 1.07, against 0.75 for a pure doublet), which makes B2GP-PLYP-D3(BJ) less sure."]}, "run_times": ["ωB97X-D3(BJ) relaxations of a neutral species, with its vibrations, and its single points in four functionals and with spin–orbit coupling, and its ions at that structure, its Hartree–Fock orbitals and its dipole in small fields, in PySCF (17 atoms): 1,162 s on 8 vCPUs (AMD EPYC).", "ωB97X-D3(BJ) single points of a neutral and its cation, with the neutral's Hartree–Fock orbitals and G0W0 levels, in PySCF (17 atoms): 383 s on 8 vCPUs (AMD EPYC)."]}